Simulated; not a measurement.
{"formula": "Y2Bi", "space_group": "P4/nmm", "property": "a calculation that gave no result", "of": {"calculation": "magnetocrystalline anisotropy", "settings": {"functional": "r2SCAN", "self-consistent": false}}, "method": {"name": "magnetocrystalline anisotropy, for the crystal as relaxed in r²SCAN+rVV10", "program": "dft"}, "caution": "The crystal's structure or ground state is in some doubt; see the notes after the results.", "structure": {"origin_choice": 2, "cell": {"a": 4.529, "c": 8.587}, "sites": [["Y", "2a", 0.75, 0.25, 0], ["Y", "2c", 0.25, 0.25, 0.3497], ["Bi", "2c", 0.25, 0.25, 0.7187]], "relaxed_in": "r²SCAN+rVV10", "starting_structure": "a calculated one from the Open Quantum Materials Database"}, "ground_state": {"method": "r²SCAN+rVV10", "program": "dft", "energy_above_hull_meV_per_atom": 1, "magnetic_order": "ferromagnetic", "kind_of_order_is_decided_in_this_method": false}, "notes_on_the_results": {"notes": ["The anisotropy is not settled, since the spins' response to spin–orbit coupling could not be solved.", "The remaining notes are on the crystal's structure and ground state.", "Learned potentials relaxed some other structures of this formula and put them higher, and DFT didn't calculate them, so one may still be lower.", "The magnetic order is undecided, since the lowest states are too close to rank with confidence. DFT often gives a metal weak moments that the real one lacks, so this one's may not be real."]}, "run_times": {"this_calculation": ["r²SCAN single point with force-theorem magnetic anisotropy, stopped by an error (6 atoms, 216 k-points, spin-polarised): 16 s on 16 vCPUs (AMD EPYC)."]}}